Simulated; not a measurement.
{"formula": "Ag3PSe4", "space_group": "Pmn2_1", "property": "pair of antisites", "of": {"defect": "P and Se on each other's sites", "charge": 0}, "method": {"name": "r²SCAN supercell, relaxed in a fixed cell", "program": "dft", "known_error": "It wasn't checked against measurement; in seven tests a larger cell changed it by up to 0.34 eV, and may change it by more where the two atoms aren't neighbours or leave their sites."}, "notes": ["Two nearby atoms of unlike elements, from among P and Se, were exchanged in a supercell of 64 atoms that repeats every 12.7 Å, and all atoms were relaxed in the fixed cell.", "Only the neutral defect was calculated, though in a crystal with a gap a charged one may cost less.", "An element's sites are numbered in the order in which the structure lists them.", "The remaining notes are on the crystal's structure and ground state.", "r²SCAN puts Cu's and Ag's filled d levels too high, so such a compound's gap is typically 0.6 to 1.1 eV too narrow, and can close."], "caution": "The crystal's structure or ground state is in some doubt; see the notes after the results.", "structure": {"cell": {"a": 7.959, "b": 7.343, "c": 6.674}, "sites": [["Ag", "2a", 0, 0.1622, 0], ["Ag", "4b", 0.2045, 0.2793, 0.3778], ["P", "2a", 0, 0.7984, 0.4077], ["Se", "2a", 0, 0.0645, 0.5694], ["Se", "2a", 0, 0.8105, 0.0744], ["Se", "4b", 0.2252, 0.6372, 0.5032]], "relaxed_in": "r²SCAN", "starting_structure": "a calculated one from the Materials Project"}, "values": {"energy_to_exchange_two_nearby_atoms_eV": 2.83}, "ground_state": {"method": "r²SCAN", "program": "dft", "energy_above_hull_meV_per_atom": 2, "magnetic_order": "none"}, "notes_on_the_results": {"notes": ["The cheapest pair is P–Se1 (2.23 Å), whose exchange takes 2.83 eV.", "The mean distance to the atoms that were nearest to each site goes from 2.23 to 2.40 Å with Se on P's site (1 P and 3 Se, which end at 2.18 to 2.48 Å) and from 2.23 to 2.18 Å with P on Se1's site (1 Se). The only distance that shortens by 0.4 Å or more, to under 3.6 Å, is Ag–P, from 2.96 to 2.48 Å.", "The crystal's gap in r²SCAN is 0.84 eV, and the swap leaves 2.0 empty states in it, about 0.5 eV above the valence band.", "A learned potential (PET-OMat) gave DFT its first guesses, and found no other low minimum by pushing the atoms around this pair, leaving aside any in which it goes back. Also relaxed: P–Se3 (2.24 Å), at the same energy; P–Se2 (2.23 Å), 0.09 eV higher. The relaxation kept any symmetry that the pair has, which may be all that stops its atoms from going back.", "The remaining notes are on the crystal's structure and ground state.", "The crystal's relaxation moved far from the starting structure."]}, "run_times": {"this_property": ["The learned potential PET-OMat, relaxations of a supercell with an antisite pair (64 atoms, 3 defect positions): 48 s on 16 vCPUs (Intel Xeon).", "r²SCAN relaxation in a fixed cell, 4 runs (64 atoms, 2×2×2 k-mesh): from 67 s (6 steps) to 82 s (7 steps) on 16 vCPUs (AMD EPYC), summing to 5.0 min.", "r²SCAN single point, 10 runs (64 atoms): from 75 s (2×2×2 k-mesh, spin-polarised) to 2.6 min (3×3×3 k-mesh) on 16 vCPUs (AMD EPYC), summing to 17 min.", "r²SCAN single point, 2 runs (16 atoms): 22 s (32 k-points) and 53 s (108 k-points) on 4 vCPUs (AMD EPYC).", "Together these used 6.1 vCPU-hours.", "Its runs, timed or not, include those on the perfect crystal."]}}